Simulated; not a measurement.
{"series": "Wet etching by H₂O₂, keeping its O–O bond, with 3 further water molecules: Ti(OH)₂–NHTi(OH)₃, with OH or OOH on the centre", "what_changes": "the number of OOH groups on the centre", "about": "These values are gathered from the members' own records, and the series may have further members that aren't given here. A pair of members is compared in the methods that have both. The methods disagree on it if two put it in opposite orders, each by more than any stated margin, and it's otherwise too close to tell if one is within that margin. Signs are counted likewise. A percentage is null where the mean size is within the margin. Agreement between methods doesn't show that they're right.", "quantities": [{"quantity": "the free-energy barrier at 25 °C, in kJ/mol, as the largest rise from the separate reactants, their complex or an intermediate", "methods_and_checks": ["Each cluster is a free molecule, whose name gives the bond that breaks after a dash, or as atoms 1 and 2 of its SMILES, and one step's rate isn't a film's etch rate. The functionals' values are def2-TZVPD single points by PySCF 2.15.1, in SMD water unless another continuum is named, on B3LYP-D4's structures, which a learned potential proposed, and with B3LYP-D4's vibrations. Any CCSD(T) is Psi4 1.11's DLPNO, with MP2's correction to the basis limit and ωB97M-V's solvation. The separate reactants are the cluster alone, and the etchant with its waters, each at 1 mol/L but for water, which is pure. Every method's barrier is along the path whose top is the lowest found by ωB97M-V, though it may start from a minimum beside that path, and every method's highest free energy is on that same path, which needn't be the lowest by the other methods. These calculations missed their check against measurements. ωB97M-V's barriers are 13 kJ/mol (17%) off on average for molecules in water, and order 49 of 53 clearly different pairs rightly, but its differences are about as far off as the measured ones are large. Against films' etch rates it's 27 kJ/mol (30%) off for Si, Ge and their compounds, and 44 (54%) too low for metals' oxides. It orders only 24 of 35 clear pairs of films rightly, and wrongly makes nitride faster than silica in dilute HF, and Ge slower than Si in H₂O₂.", "A metal starts with at most four neighbours here, fewer than it has in many solids, and so may react far more easily than its film. Its levels include its uptake of water, which is taken to be fast, so they aren't like for like with a nonmetal's. It can take up only the case's own few waters, which it shares with any second metal, so it may still have too few."], "members": [{"member": "Ti(OH)₃–NHTi(OH)₃", "note": "Binding first. The cluster's form has NH₂(Ti)(Ti) and O(Ti) in place of the named form's NH(Ti)(Ti) and OH(Ti), since none was found that is clearly lower by ωB97M-V.", "ωB97M-V": 31.6, "PBE0-D3(BJ)": 32.2, "r²SCAN-D4": 28.8, "LC-ωPBE-D3(BJ)": 35.6, "ωB97M-V in C-PCM": 23.0}, {"member": "Ti(OOH)(OH)₂–NHTi(OH)₃", "note": "Binding first. The cluster's form has NH₂(Ti)(Ti) and O(Ti) in place of the named form's NH(Ti)(Ti) and OH(Ti), since none was found that is clearly lower by ωB97M-V. Its record lists a doubt.", "ωB97M-V": 49.4, "PBE0-D3(BJ)": 46.7, "r²SCAN-D4": 39.8, "LC-ωPBE-D3(BJ)": 55.8, "ωB97M-V in C-PCM": 55.9}], "agreement": {"margin": 4.0, "all methods": {"on_each_member's_sign": {"agree": 2, "disagree": 0}, "on_each_pair's_order": {"agree": 1, "disagree": 0}}, "PBE0-D3(BJ) against ωB97M-V": {"on_each_member's_sign": {"agree": 2, "disagree": 0}, "on_each_pair's_order": {"agree": 1, "disagree": 0}, "mean_difference": -1.05, "mean_absolute_difference_as_percent_of_the_mean_size": 4.1, "mean_absolute_difference_in_changes_between_members_as_percent_of_their_mean_size": 18.5}, "r²SCAN-D4 against ωB97M-V": {"on_each_member's_sign": {"agree": 2, "disagree": 0}, "on_each_pair's_order": {"agree": 1, "disagree": 0}, "mean_difference": -6.2, "mean_absolute_difference_as_percent_of_the_mean_size": 15.3, "mean_absolute_difference_in_changes_between_members_as_percent_of_their_mean_size": 38.2}, "LC-ωPBE-D3(BJ) against ωB97M-V": {"on_each_member's_sign": {"agree": 2, "disagree": 0}, "on_each_pair's_order": {"agree": 1, "disagree": 0}, "mean_difference": 5.2, "mean_absolute_difference_as_percent_of_the_mean_size": 12.8, "mean_absolute_difference_in_changes_between_members_as_percent_of_their_mean_size": 13.5}, "ωB97M-V in C-PCM against ωB97M-V": {"on_each_member's_sign": {"agree": 2, "disagree": 0}, "on_each_pair's_order": {"agree": 1, "disagree": 0}, "mean_difference": -1.05, "mean_absolute_difference_as_percent_of_the_mean_size": 18.6, "mean_absolute_difference_in_changes_between_members_as_percent_of_their_mean_size": 84.8}}}, {"quantity": "the path's highest free energy above the separate reactants at 25 °C, in kJ/mol", "methods_and_checks": ["Each cluster is a free molecule, whose name gives the bond that breaks after a dash, or as atoms 1 and 2 of its SMILES, and one step's rate isn't a film's etch rate. The functionals' values are def2-TZVPD single points by PySCF 2.15.1, in SMD water unless another continuum is named, on B3LYP-D4's structures, which a learned potential proposed, and with B3LYP-D4's vibrations. Any CCSD(T) is Psi4 1.11's DLPNO, with MP2's correction to the basis limit and ωB97M-V's solvation. The separate reactants are the cluster alone, and the etchant with its waters, each at 1 mol/L but for water, which is pure. Every method's barrier is along the path whose top is the lowest found by ωB97M-V, though it may start from a minimum beside that path, and every method's highest free energy is on that same path, which needn't be the lowest by the other methods. These calculations missed their check against measurements. ωB97M-V's barriers are 13 kJ/mol (17%) off on average for molecules in water, and order 49 of 53 clearly different pairs rightly, but its differences are about as far off as the measured ones are large. Against films' etch rates it's 27 kJ/mol (30%) off for Si, Ge and their compounds, and 44 (54%) too low for metals' oxides. It orders only 24 of 35 clear pairs of films rightly, and wrongly makes nitride faster than silica in dilute HF, and Ge slower than Si in H₂O₂.", "A metal starts with at most four neighbours here, fewer than it has in many solids, and so may react far more easily than its film. Its levels include its uptake of water, which is taken to be fast, so they aren't like for like with a nonmetal's. It can take up only the case's own few waters, which it shares with any second metal, so it may still have too few."], "members": [{"member": "Ti(OH)₃–NHTi(OH)₃", "ωB97M-V": -17.4, "PBE0-D3(BJ)": -6.0, "r²SCAN-D4": -21.6, "LC-ωPBE-D3(BJ)": -12.9, "ωB97M-V in C-PCM": -23.0}, {"member": "Ti(OOH)(OH)₂–NHTi(OH)₃", "ωB97M-V": 16.1, "PBE0-D3(BJ)": 39.2, "r²SCAN-D4": 25.1, "LC-ωPBE-D3(BJ)": 24.5, "ωB97M-V in C-PCM": 17.4}], "agreement": {"margin": 4.0, "all methods": {"on_each_member's_sign": {"agree": 2, "disagree": 0}, "on_each_pair's_order": {"agree": 1, "disagree": 0}}, "PBE0-D3(BJ) against ωB97M-V": {"on_each_member's_sign": {"agree": 2, "disagree": 0}, "on_each_pair's_order": {"agree": 1, "disagree": 0}, "mean_difference": 17.2, "mean_absolute_difference_as_percent_of_the_mean_size": 103.0, "mean_absolute_difference_in_changes_between_members_as_percent_of_their_mean_size": 34.9}, "r²SCAN-D4 against ωB97M-V": {"on_each_member's_sign": {"agree": 2, "disagree": 0}, "on_each_pair's_order": {"agree": 1, "disagree": 0}, "mean_difference": 2.4, "mean_absolute_difference_as_percent_of_the_mean_size": 39.4, "mean_absolute_difference_in_changes_between_members_as_percent_of_their_mean_size": 39.4}, "LC-ωPBE-D3(BJ) against ωB97M-V": {"on_each_member's_sign": {"agree": 2, "disagree": 0}, "on_each_pair's_order": {"agree": 1, "disagree": 0}, "mean_difference": 6.45, "mean_absolute_difference_as_percent_of_the_mean_size": 38.5, "mean_absolute_difference_in_changes_between_members_as_percent_of_their_mean_size": 11.6}, "ωB97M-V in C-PCM against ωB97M-V": {"on_each_member's_sign": {"agree": 2, "disagree": 0}, "on_each_pair's_order": {"agree": 1, "disagree": 0}, "mean_difference": -2.15, "mean_absolute_difference_as_percent_of_the_mean_size": 20.6, "mean_absolute_difference_in_changes_between_members_as_percent_of_their_mean_size": 20.6}}}, {"quantity": "the free energy of the whole reaction with the neutral reagent, between separate molecules with no explicit water at 25 °C, in kJ/mol", "methods_and_checks": ["Each cluster is a free molecule, whose name gives the bond that breaks after a dash, or as atoms 1 and 2 of its SMILES, and one step's rate isn't a film's etch rate. The functionals' values are def2-TZVPD single points by PySCF 2.15.1, in SMD water unless another continuum is named, on B3LYP-D4's structures, which a learned potential proposed, and with B3LYP-D4's vibrations. Any CCSD(T) is Psi4 1.11's DLPNO, with MP2's correction to the basis limit and ωB97M-V's solvation. The separate reactants are the cluster alone, and the etchant with its waters, each at 1 mol/L but for water, which is pure.", "Against eight measured equilibria, ωB97M-V's net reactions are 28 kJ/mol (109%) too favourable for the four in which HF replaces a borate's OH, and 6 (47%) off on average for the rest."], "members": [{"member": "Ti(OH)₃–NHTi(OH)₃", "note": "The form of [OH][Ti]([OH])([OH])[NH][Ti]([OH])([OH])[OH] that is used has NH₂(Ti)(Ti) and O(Ti) in place of the named form's NH(Ti)(Ti) and OH(Ti), since none was found that is clearly lower by ωB97M-V. The form of [NH2][Ti]([OH])([OH])[OH] that is used has NH₃(Ti) and O(Ti) in place of the named form's NH₂(Ti) and OH(Ti), since none was found that is clearly lower by ωB97M-V.", "ωB97M-V": -76.8, "PBE0-D3(BJ)": -71.7, "r²SCAN-D4": -86.7, "LC-ωPBE-D3(BJ)": -71.2, "CCSD(T)": -76.2, "ωB97M-V in C-PCM": -84.4}, {"member": "Ti(OOH)(OH)₂–NHTi(OH)₃", "note": "The form of O[O][Ti]([OH])([OH])[NH][Ti]([OH])([OH])[OH] that is used has NH₂(Ti)(Ti) and O(Ti) in place of the named form's NH(Ti)(Ti) and OH(Ti), since none was found that is clearly lower by ωB97M-V. The form of [NH2][Ti]([OH])([OH])[OH] that is used has NH₃(Ti) and O(Ti) in place of the named form's NH₂(Ti) and OH(Ti), since none was found that is clearly lower by ωB97M-V.", "ωB97M-V": -57.4, "PBE0-D3(BJ)": -47.6, "r²SCAN-D4": -60.6, "LC-ωPBE-D3(BJ)": -50.3, "CCSD(T)": -68.7, "ωB97M-V in C-PCM": -57.0}], "agreement": {"margin": 4.0, "all methods": {"on_each_member's_sign": {"agree": 2, "disagree": 0}, "on_each_pair's_order": {"agree": 1, "disagree": 0}}, "PBE0-D3(BJ) against ωB97M-V": {"on_each_member's_sign": {"agree": 2, "disagree": 0}, "on_each_pair's_order": {"agree": 1, "disagree": 0}, "mean_difference": 7.45, "mean_absolute_difference_as_percent_of_the_mean_size": 11.1, "mean_absolute_difference_in_changes_between_members_as_percent_of_their_mean_size": 24.2}, "r²SCAN-D4 against ωB97M-V": {"on_each_member's_sign": {"agree": 2, "disagree": 0}, "on_each_pair's_order": {"agree": 1, "disagree": 0}, "mean_difference": -6.55, "mean_absolute_difference_as_percent_of_the_mean_size": 9.8, "mean_absolute_difference_in_changes_between_members_as_percent_of_their_mean_size": 34.5}, "LC-ωPBE-D3(BJ) against ωB97M-V": {"on_each_member's_sign": {"agree": 2, "disagree": 0}, "on_each_pair's_order": {"agree": 1, "disagree": 0}, "mean_difference": 6.35, "mean_absolute_difference_as_percent_of_the_mean_size": 9.5, "mean_absolute_difference_in_changes_between_members_as_percent_of_their_mean_size": 7.7}, "CCSD(T) against ωB97M-V": {"on_each_member's_sign": {"agree": 2, "disagree": 0}, "on_each_pair's_order": {"agree": 1, "disagree": 0}, "mean_difference": -5.35, "mean_absolute_difference_as_percent_of_the_mean_size": 8.9, "mean_absolute_difference_in_changes_between_members_as_percent_of_their_mean_size": 61.3}, "ωB97M-V in C-PCM against ωB97M-V": {"on_each_member's_sign": {"agree": 2, "disagree": 0}, "on_each_pair's_order": {"agree": 1, "disagree": 0}, "mean_difference": -3.6, "mean_absolute_difference_as_percent_of_the_mean_size": 6.0, "mean_absolute_difference_in_changes_between_members_as_percent_of_their_mean_size": 41.2}}}]}